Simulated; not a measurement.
{"formula": "LaRuB2", "space_group": "Cmcm", "property": "Bader charges", "method": {"name": "r²SCAN, with Bader's analysis of the density", "program": "our DFT code", "known_error": "In our tests on over 100 crystals, our DFT code's and VASP's mean charges of an element differed by 0.01 e in the median, and by about 0.3 e at most, in perchlorates, where our DFT code's match a calculation with all the electrons."}, "notes": ["A Bader charge is not an oxidation state: in a salt it's usually smaller, and in an alloy it also counts how the atoms share the space.", "Our own script averages the atoms' charges, and gives any maximum of the density on a bond between two like atoms of a non-metal or metalloid to those atoms.", "Electrons between the atoms, as in an electride, count as an atom's unless the density has a maximum there."], "structure": {"cell": {"a": 3.206, "b": 12.943, "c": 5.561}, "sites": [["La", "4c", 0, 0.0759, 0.25], ["Ru", "4c", 0, 0.3372, 0.25], ["B", "8f", 0, 0.255, 0.5906]], "relaxed_in": "r²SCAN", "starting_structure": "a calculated one from the Alexandria database"}, "values": {"mean_charges_e": {"La": 1.23, "Ru": -0.66, "B": -0.28}, "mean_basin_volumes_Å3": {"La": 21.6, "Ru": 20.4, "B": 7.9}}, "ground_state": {"method": "r²SCAN", "program": "our DFT code", "energy_above_hull_meV_per_atom": 120, "magnetic_order": "none"}, "run_times": {"this_property": ["Our DFT code, r²SCAN single point with Bader charges (8 atoms, 756 k-points): 44 s on 4 vCPUs (Intel Xeon)."]}}